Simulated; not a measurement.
{"formula": "LaRu2Ga5", "space_group": "Immm", "property": "Mössbauer parameters", "of": {"nucleus": "99Ru"}, "method": {"name": "r²SCAN", "program": "dft", "known_error": "In our tests its isomer shifts missed 11 measured ones by 0.06 mm/s on average, of a range of 1.9."}, "notes": ["The parameters are for atoms at rest. Velocities are for the γ ray of 89.4 keV. The coupling is eQVzz, for the excited level's tabulated quadrupole moment Q of +231 mb (Stone, IAEA, INDC(NDS)-0833, 2021).", "The isomer shift is against Ru metal, from the density at the nucleus by a straight line that is fitted to the measured shifts of 11 sites. Four of those are complex ions, which we calculated in salts of our own choice. We haven't compared this nucleus's calculated couplings with measured ones."], "structure": {"cell": {"a": 4.053, "b": 6.991, "c": 10.322}, "sites": [["La", "2a", 0, 0, 0], ["Ru", "4j", 0.5, 0, 0.2683], ["Ga", "2d", 0.5, 0, 0.5], ["Ga", "8l", 0, 0.1943, 0.3496]], "relaxed_in": "r²SCAN", "starting_structure": "a calculated one from the Alexandria database"}, "values": {"sites": {"Ru": {"isomer_shift_mm_per_s": -0.32, "quadrupole_coupling_mm_per_s": -0.4, "Vzz_1e21_V_per_m2": -5.18, "asymmetry": 0.11, "Vzz_axis": "along c (towards a neighbouring Ga)"}}}, "ground_state": {"method": "r²SCAN", "program": "dft", "energy_above_hull_meV_per_atom": 90, "magnetic_order": "none"}, "notes_on_the_results": {"notes": ["By Löwdin's projections, Ru's d orbitals hold 7.59 electrons, and dxy + dx²−y² − (dxz + dyz)/2 − dz² is +0.06, with z along the axis of Vzz. These counts move charge from anions to cations, so they compare only between sites with like neighbours, and to about 0.03 electron. A positive imbalance makes Vzz more positive, but uneven p orbitals, which aren't counted, often outweigh it."]}, "run_times": {"this_property": ["r²SCAN single point with electric field gradients, 2 runs (8 atoms): 25 s (1,536 k-points) and 29 s (2,560 k-points) on 16 vCPUs (Intel Xeon).", "r²SCAN single point (8 atoms, 576 k-points): 46 s on 4 vCPUs (Intel Xeon).", "Together these used 17 vCPU-minutes."]}}